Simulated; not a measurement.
{"formula": "Ba4PdAg3", "space_group": "Pmm2", "property": "optical response and colour of a metal", "method": {"name": "r²SCAN", "program": "dft", "known_error": "In our tests on 21 metals, its reflectance near 633 nm missed the measured one by 4 percentage points in the median, but by 19 to 28 in copper, TiN and AuAl₂, and in an earlier test by 38 in VN."}, "notes": ["The spectrum is that of independent particles, without local fields or spin–orbit coupling. The free electrons' damping isn't calculated, but taken as 0.1 eV. The transitions between bands are smeared by 0.1 eV, and their lifetimes, which would smooth peaks and dips, are left out.", "A reflectance is a flat surface's at normal incidence, and the colour is that of its mirror reflection in daylight. They and ε are means over polarisations. The film is free-standing and has that mean ε, and the sunlight is AM1.5G. The sphere is far smaller than the wavelength, and a value for a range is a mean over photon energy.", "r²SCAN puts the filled d bands of Ag too high, so any transitions from them begin too low, in a true metal by some tenths of an eV.", "The lowest plasmon is taken as the first energy at which ε₁ rises through zero with an ε₂ under 2, or under 5 if that zero is sharp. The strongest peak of energy loss can lie far higher."], "structure": {"cell": {"a": 4.597, "b": 4.899, "c": 12.365}, "sites": [["Ba", "1a", 0, 0, 0], ["Ba", "1b", 0, 0.5, 0.2892], ["Ba", "1c", 0.5, 0, 0.5258], ["Ba", "1d", 0.5, 0.5, 0.787], ["Pd", "1a", 0, 0, 0.7212], ["Ag", "1b", 0, 0.5, 0.588], ["Ag", "1c", 0.5, 0, 0.2132], ["Ag", "1d", 0.5, 0.5, 0.0811]], "relaxed_in": "r²SCAN", "starting_structure": "a calculated one from the Alexandria database"}, "values": {"unscreened_plasma_energy_of_free_electrons_eV": 3.22, "least_unscreened_plasma_energy_over_polarisations_eV": 2.28, "polarisation_of_plasmon_and_onset": "along b", "lowest_plasmon_eV": 7.68, "interband_onset_eV": null, "reflectance_percent": {"450 nm": 42, "550 nm": 47, "633 nm": 48, "650 nm": 49}, "permittivity_at_633_nm": {"ε1": -2.3, "ε2": 10}, "interband_ε2": {"0.5 eV": 24, "0.75 eV": 17, "1 eV": 18, "1.25 eV": 17, "1.5 eV": 16, "2 eV": 10, "3 eV": 7.1, "5 eV": 2.8}, "plasmonic_quality_−ε1/ε2_at_633_nm": 0.22, "colour_CIELAB": {"L*": 74, "a*": 0, "b*": 6, "C*": 6}, "sunlight_absorbed_by_an_opaque_piece_percent": 48, "daylight_through_a_10_nm_film_percent": 44, "width_of_hyperbolic_range_eV": 0.0, "absorption_of_a_small_sphere_in_water_um2_per_um3": {"400 to 700 nm": 30, "700 to 1350 nm": 9.2}, "mean_interband_ε2_from_800_to_2500_nm": 18}, "ground_state": {"method": "r²SCAN", "program": "dft", "energy_above_hull_meV_per_atom": 8, "magnetic_order": "none"}, "notes_on_the_results": {"notes": ["The free electrons' plasma energy is 3.22 eV (3.4 along a, 3.8 along b and 2.3 along c). The plasmon is given for light polarised along b, where the crystal conducts best. That polarisation's ε₁ first rises through zero at 5.19 eV, but with an ε₂ of 2.3 that is too damped to count as a plasmon. With such a loss a zero counts only if its width is under a fifth of its energy, and this one's width is 3.47 eV. The lowest zero that is sharp, or has little loss, is the plasmon at 7.68 eV. By axis, the lowest plasmons are: 7.62 eV (a zero at 2.55 eV is too damped) along a, 7.68 eV (a zero at 5.19 eV is too damped) along b and 7.65 eV (a zero at 0.73 eV is too damped) along c.", "For light polarised along b, the ε₂ of the transitions between bands is already over 1 at 0.3 eV, the lowest energy that is looked at, so no onset is given. A clear window, in which it stays under 1 just above the plasmon, is looked for only where the plasmon lies under 5 eV.", "At 633 nm, by axis, ε is −1.8 + 8.8i along a, −5.2 + 11i along b and 0.10 + 11i along c. Depending on the polarisation, it reflects 45% along a, 56% along b and 44% along c, a contrast of 12 points.", "Between 0.5 and 5 eV, a small sphere of it in water absorbs with its most prominent peak at 4.52 eV, where its cross-section for each volume is 88 μm² per μm³ and ε is −1.0 + 2.6i for the polarisation that absorbs most. The sphere's plasmon needs ε₁ near −3.5 and a small ε₂.", "From 4.79 eV to 6.01 eV, ε₁ is negative for one polarisation and positive for another, and that is the widest of several such stretches. But to count as hyperbolic it has to be larger in size than ε₂ in both, and no such range is 0.05 eV wide. Within that stretch it comes nearest at 4.96 eV, where ε is 0.14 + 3.2i along a, −0.29 + 2.3i along b and 0.33 + 2.9i along c."]}, "run_times": {"this_property": ["r²SCAN single point with independent-particle optics (8 atoms, 240 k-points, 120-point k-mesh for the optics, 159 bands, k·p interpolation between the k-points): 2.4 min on 4 vCPUs (AMD EPYC)."]}}